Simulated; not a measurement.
{"formula": "RbNiCrCl6", "space_group": "P312", "property": "refractive index and optical absorption", "method": {"name": "r²SCAN+U+rVV10 by independent particles, moved to HSE06's gap, without excitons, local fields, phonons or spin–orbit coupling", "program": "dft", "known_error": "We have no test on magnets, and in our tests on 54 other crystals with direct gaps over 1.2 eV, it missed the refractive index measured below the gap by 3% on average."}, "notes": ["In a magnet one shift for all transitions is crude, and those within an ion's own shell, which colour many such crystals, are missing.", "The onsets share the error of HSE06's gap. In our tests on 44 magnetic insulators of 3d metals, HSE06 missed the measured gap, mostly an edge of absorption, by 0.7 eV on average, and was usually too wide.", "Coordinates of k are in the reciprocal axes of the conventional cell.", "The remaining notes are on the crystal's structure and ground state.", "In our tests on five chlorides and bromides, the gap in r²SCAN with a U was up to 1.5 eV too narrow.", "r²SCAN+U+rVV10 can choose the wrong magnetic order, or give one to a crystal that really has none."], "caution": "The crystal's structure or ground state is in some doubt; see the notes after the results.", "values": {"refractive_index_at_long_wavelengths": 1.76, "electronic_permittivity": 3.11, "refractive_index_at_589_nm": 1.8, "refractive_index_at_589_nm_by_polarisation": {"across c": 1.82, "along c": 1.78}, "birefringence_at_long_wavelengths": 0.033, "birefringence_at_589_nm": 0.041, "abbe_number": 26, "onset_of_direct_absorption_at_1_per_μm_eV": 4.17, "onset_above_band_gap_eV": 0.18, "onset_of_direct_absorption_at_10_per_μm_eV": 4.26, "direct_absorption_at_589_nm_per_μm": 0, "efficiency_of_an_ideal_solar_cell_0.5_μm_thick_by_direct_absorption_percent": 0.0}, "structure": {"cell": {"a": 6.144, "c": 7.353}, "sites": [["Rb", "1a", 0, 0, 0], ["Ni", "1d", "1/3", "2/3", 0.5], ["Cr", "1f", "2/3", "1/3", 0.5], ["Cl", "6l", 0.3667, 0.0061, 0.3165]], "relaxed_in": "r²SCAN+U+rVV10 (U = 2.4 eV on Ni and 1 eV on Cr)", "starting_structure": "a calculated one from the Alexandria database"}, "ground_state": {"method": "r²SCAN+U+rVV10", "program": "dft", "energy_above_hull_meV_per_atom": 36, "magnetic_order": "ferrimagnetic", "kind_of_order_is_decided_in_this_method": false}, "notes_on_the_results": {"notes": ["Every transition is moved up by 1.22 eV, which makes the least direct gap 4.16 eV, as in HSE06. The band gap in HSE06 is 3.99 eV, and without a phonon or the flip of a spin nothing is absorbed between the two.", "The transition across r²SCAN+U+rVV10's least direct gap, at a point near k = (0.33, 0.33, 0.14), is weak: its Kane energy 2|p|²/m is 0.04 eV, as a mean over polarisations (0.00 across c and 0.11 along c). The first transition at that point whose mean Kane energy is 1 eV or more lies 1.98 eV higher. But absorption is strong just above that gap, so the transition across the least direct gap doesn't describe the edge.", "The polarisations' onsets lie close together: their spread, from where one reaches 1 per μm to where all do, is 0.02 eV.", "Up to 11 eV, the mean ε₂, smoothed by 0.1 eV, has 5 peaks, of which the lowest in energy and the most prominent are 0.77 at 4.3 eV, 2.8 at 5.4 eV, 3.1 at 6.0 eV and 2.4 at 7.6 eV.", "The remaining notes are on the crystal's structure and ground state.", "The magnetic order is undecided, since the lowest states are too close to rank with confidence."]}, "run_times": {"this_property": ["HSE06 single point with band energies (9 atoms, 48 k-points, bands at 6 k-points, spin-polarised): 74 s on 16 vCPUs (Intel Xeon).", "r²SCAN+U+rVV10 single point with independent-particle optics (9 atoms, 192 k-points, 96 bands, k·p interpolation between the k-points, spin-polarised): 2.1 min on 4 vCPUs (Intel Xeon).", "r²SCAN+U+rVV10 single point with independent-particle optics (9 atoms, 192 k-points, 1 k-point for the optics, 30 empty bands, spin-polarised): 99 s on 4 vCPUs (Intel Xeon).", "Together these used 35 vCPU-minutes."]}}